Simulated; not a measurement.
{"formula": "Na2Pb3PuS6", "space_group": "C2/m", "property": "refractive index and optical absorption", "method": {"name": "r²SCAN+rVV10 by independent particles, moved to HSE06's gap, without excitons, local fields, phonons or spin–orbit coupling", "program": "dft", "known_error": "We have no test on magnets, and in our tests on 54 other crystals with direct gaps over 1.2 eV, it missed the refractive index measured below the gap by 3% on average."}, "notes": ["Spin–orbit coupling, which is left out, splits a partly filled f shell, and may change the gap and this spectrum markedly.", "The onsets share the error of HSE06's gap. We have no test on such magnets, and in our tests on four magnetic dioxides of actinides HSE06 missed the measured gap by 0.3 eV on average.", "The remaining notes are on the crystal's structure and ground state.", "A partly filled 5f shell has several states in r²SCAN, and a calculation can end in one that is up to 0.1 eV per atom above the lowest, with another gap and another ranking of the magnetic orders.", "r²SCAN puts the filled 5f levels of plutonium too high and the empty ones too low, so the real gap may be much wider than r²SCAN's.", "With spin–orbit coupling a gap in r²SCAN+rVV10 is usually too narrow, so it needn't be nearer the real one than the gap without.", "r²SCAN+rVV10 can choose the wrong magnetic order, or give one to a crystal that really has none."], "caution": "Some of these results are doubtful; see the notes after them.", "structure": {"cell": {"a": 7.119, "b": 12.178, "c": 7.123, "beta": 108.63}, "sites": [["Na", "4g", 0, 0.167, 0], ["Pb", "2c", 0, 0, 0.5], ["Pb", "4h", 0, 0.333, 0.5], ["Pu", "2b", 0, 0.5, 0], ["S", "4i", 0.2682, 0, 0.2451], ["S", "8j", 0.234, 0.3449, 0.2278]], "relaxed_in": "r²SCAN+rVV10", "starting_structure": "a calculated one from the Alexandria database"}, "values": {"refractive_index_at_long_wavelengths": 2.82, "electronic_permittivity": 7.94, "refractive_index_at_589_nm": 3.01, "refractive_index_at_589_nm_by_polarisation": {"along a": 2.87, "perpendicular to the ab plane": 3.08, "along b": 3.07}, "birefringence_at_long_wavelengths": 0.186, "birefringence_at_589_nm": 0.208, "abbe_number": null, "onset_of_direct_absorption_at_1_per_μm_eV": 1.45, "onset_above_band_gap_eV": 0.21, "onset_of_direct_absorption_at_10_per_μm_eV": 2.03, "direct_absorption_at_589_nm_per_μm": 11, "efficiency_of_an_ideal_solar_cell_0.5_μm_thick_by_direct_absorption_percent": 26.7}, "ground_state": {"method": "r²SCAN+rVV10", "program": "dft", "energy_above_hull_meV_per_atom": 10, "magnetic_order": "antiferromagnetic"}, "notes_on_the_results": {"notes": ["Every transition is moved up by 0.73 eV, which makes the least direct gap 1.39 eV, as in HSE06. The band gap in HSE06 is 1.24 eV, and without phonons nothing is absorbed between the two.", "The transition across r²SCAN+rVV10's least direct gap is forbidden or nearly so: its Kane energy 2|p|²/m is under 0.01 eV. The first transition at that point whose mean Kane energy is 1 eV or more lies 2.38 eV higher.", "The polarisations' onsets lie close together: their spread, from where one reaches 1 per μm to where all do, is 0.02 eV.", "Up to 8 eV, the mean ε₂, smoothed by 0.1 eV, has peaks of 3.0 at 2.3 eV and 15 at 5.6 eV.", "Light of 589 nm lies above the direct gap, so the index there is the real part of a complex one, which we haven't tested and which can change fast with the wavelength. The mean index doesn't rise from 656 nm to 486, where it is 3.08 and 2.86, so it has no Abbe number.", "Sunlight (AM1.5G) offers 38.0 mA/cm² above the band gap of 1.24 eV, of which a film 500 nm thick on a mirror, with no reflection at its front, absorbs 30.8 by direct transitions. With only the radiative loss of a perfect absorber with that gap, a film's efficiency would be 26.7%. That is as uncertain as the absorption near the edge.", "The shift exceeds the gap that it corrects, so the strength of the absorption near the edge is uncertain. Where that absorption is strong, the index is uncertain too, even at long wavelengths. In a magnet one shift for all transitions is crude, and those within an ion's own shell, which colour many such crystals, are missing. With Pb and Pu, spin–orbit coupling could lower the edge by anything from almost nothing to about 1.2 eV, and no value from this spectrum is corrected for that. If p, d or f levels of Pb and Pu form a band edge, spin–orbit coupling mixes them, which can brighten a weak or forbidden transition, though not one that parity forbids. r²SCAN+rVV10 misplaces the f levels of Pu, so the transitions from or to them are unreliable.", "The remaining notes are on the crystal's structure and ground state.", "The ground state's moments on plutonium are the spins alone, without the orbital moments that spin–orbit coupling brings. The real moments on plutonium, and their order, may be quite different, or they may vanish."]}, "run_times": {"this_property": ["HSE06 single point with band energies (24 atoms, 12 k-points, bands at 5 k-points, spin-polarised): 17 min on 16 vCPUs (Intel Xeon).", "HSE06 single point with band energies (24 atoms, 12 k-points, bands at 5 k-points, spin-polarised): 15 min on 32 vCPUs (Intel Xeon).", "PBEsol+U single point, 3 runs (24 atoms, 4 k-points, spin-polarised): 17 to 93 s each on 4 vCPUs (Intel Xeon), summing to 2.7 min.", "PBEsol+U search for the lowest filling of the orbitals (24 atoms, 4 k-points, spin-polarised, light settings): 5.5 min on 4 vCPUs (Intel Xeon).", "r²SCAN+rVV10 single point with independent-particle optics, 2 runs (24 atoms, 80 k-points, spin-polarised): 8.3 min (1 k-point for the optics, 60 empty bands) and 88 min (131 empty bands, k·p interpolation between the k-points) on 16 vCPUs (Intel Xeon).", "Together these used 39 vCPU-hours."]}}